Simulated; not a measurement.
{"formula": "Zr3Cu4Sn6", "space_group": "I4/mmm", "property": "electric field gradients and quadrupole couplings", "method": {"name": "r²SCAN", "program": "dft", "known_error": "In our tests on 74 crystals, 83 quadrupole couplings of various elements lay typically 10% from the measured ones, and within 25% four times in five, though small ones can be far off."}, "notes": ["The gradients are for atoms at rest. Vzz is the tensor's principal value of largest size. A coupling is the size of eQVzz/h, for the isotope's tabulated quadrupole moment Q (Stone, IAEA, INDC(NDS)-0833, 2021). A site's number counts its element's sites in the structure's order.", "Spin–orbit coupling is left out, which can move the gradients at and beside Sn. In our tests it moved some heavy elements' by next to nothing, and Bi's in Bi₂Se₃ by over half."], "caution": "Some of these results are doubtful; see the notes after them.", "structure": {"cell": {"a": 4.111, "c": 30.119}, "sites": [["Zr", "2a", 0, 0, 0], ["Zr", "4e", 0, 0, 0.3275], ["Cu", "8g", 0, 0.5, 0.0947], ["Sn", "4d", 0, 0.5, 0.25], ["Sn", "4e", 0, 0, 0.1491], ["Sn", "4e", 0, 0, 0.4544]], "relaxed_in": "r²SCAN", "starting_structure": "a guess, made by putting other elements into another crystal's structure, and relaxing or resizing it with learned potentials"}, "values": {"sites": {"Zr1": {"Vzz_1e21_V_per_m2": 1.6, "asymmetry": 0.0, "isotope": "91Zr", "quadrupole_coupling_size_MHz": 6.81, "highest_NQR_line_MHz": 2.04}, "Zr2": {"Vzz_1e21_V_per_m2": -1.12, "asymmetry": 0.0, "isotope": "91Zr", "quadrupole_coupling_size_MHz": 4.75, "highest_NQR_line_MHz": 1.43}, "Cu": {"Vzz_1e21_V_per_m2": -0.43, "asymmetry": 0.13, "Vzz_axis": "at right angles to c", "isotope": "63Cu", "quadrupole_coupling_size_MHz": 2.28, "highest_NQR_line_MHz": 1.14}, "Sn1": {"Vzz_1e21_V_per_m2": -13.5, "asymmetry": 0.0}, "Sn2": {"Vzz_1e21_V_per_m2": 14.8, "asymmetry": 0.0}, "Sn3": {"Vzz_1e21_V_per_m2": 9.36, "asymmetry": 0.0}}}, "ground_state": {"method": "r²SCAN", "program": "dft", "energy_above_hull_meV_per_atom": 78, "magnetic_order": "none"}, "notes_on_the_results": {"notes": ["At Cu, a coarser mesh of k-points changes the gradient by 12%.", "Among the atoms of Cu, Vzz lies along 2 different directions.", "By Löwdin's projections, Cu's d orbitals hold 9.75 electrons, and dxy + dx²−y² − (dxz + dyz)/2 − dz² is −0.03, with z along the axis of Vzz. These counts move charge from anions to cations, so they compare only between sites with like neighbours, and to about 0.03 electron. A positive imbalance makes Vzz more positive, but uneven p orbitals, which aren't counted, often outweigh it.", "At Zr1, Zr2, Sn1, Sn2 and Sn3, a coarser mesh of k-points may change the gradient by up to a quarter, or by 0.04 × 10²¹ V/m² where it is small."]}, "run_times": {"this_property": ["r²SCAN single point with electric field gradients (13 atoms, 1,024 k-points): 10 s on 16 vCPUs (AMD EPYC).", "r²SCAN single point with electric field gradients (13 atoms, 400 k-points): 32 s on 4 vCPUs (Intel Xeon).", "r²SCAN single point (13 atoms, 400 k-points): 57 s on 4 vCPUs (Intel Xeon).", "Together these used 8.6 vCPU-minutes."]}}